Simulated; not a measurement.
{"formula": "K3AgMg2F9", "space_group": "C2/m", "property": "band gap", "method": {"name": "HSE06, without phonons or spin–orbit coupling", "program": "dft", "known_error": "We have no test on such magnets, and in our tests on 44 magnetic insulators of 3d metals HSE06 missed the measured gap by 0.7 eV on average."}, "notes": ["Whether the gap is direct is judged in the zone of the magnetic cell, which is twice as large as the crystal's primitive cell and folds its bands.", "The remaining notes are on the crystal's structure and ground state.", "r²SCAN can choose the wrong magnetic order, or give one to a crystal that really has none."], "values": {"band_gap_eV": 2.56, "gap_type": "direct", "least_direct_gap_eV": 2.56, "sizes_of_the_largest_moments_within_atomic_spheres_μB": {"Ag": 0.64}}, "structure": {"cell": {"a": 9.961, "b": 5.812, "c": 7.15, "beta": 92.03}, "sites": [["K", "2a", 0, 0, 0], ["K", "4i", 0.3366, 0, 0.3361], ["Ag", "2c", 0, 0, 0.5], ["Mg", "4i", 0.3307, 0, 0.8477], ["F", "2b", 0, 0.5, 0], ["F", "4e", 0.25, 0.25, 0], ["F", "4i", 0.1593, 0, 0.6902], ["F", "8j", 0.1001, 0.2652, 0.3207]], "relaxed_in": "r²SCAN", "starting_structure": "a calculated one from the Alexandria database"}, "ground_state": {"method": "r²SCAN", "program": "dft", "energy_above_hull_meV_per_atom": 31, "band_gap_eV": 0.74, "magnetic_order": "antiferromagnetic"}, "notes_on_the_results": {"notes": ["The remaining notes are on the crystal's structure and ground state.", "The crystal's relaxation began in space group P-3m1 with 15 atoms in the primitive cell, and didn't keep that symmetry."]}, "run_times": {"this_property": ["HSE06 single point with band energies (30 atoms, 18 k-points, bands at 6 k-points, spin-polarised): 30 s on 16 vCPUs (AMD EPYC)."]}}